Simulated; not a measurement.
{"formula": "Gd2Si2O7", "space_group": "Pnma", "property": "phonon spectrum", "method": {"name": "harmonic phonons by finite displacements in r²SCAN", "program": "The DFT code for the forces and phonopy 4.13 for the interpolation, with our own scripts for the force constants and sums", "known_error": "In our tests of r²SCAN on magnetic insulators, mostly with a U, the highest optical frequency at Γ, without any longitudinal shift, was typically 1% from the measured one and at worst 35% (17 crystals), and the entropy, which lacks the spins' part, up to 22% too low (4)."}, "notes": ["The force constants are from frozen waves at 12 distinct wavevectors, on a superlattice that is at least 16 Å across.", "The LO–TO splitting is from Born charges and ε∞ found by perturbation theory with PBEsol, on the crystal as relaxed in PBEsol, so the longitudinal modes and the highest frequency are less sure than the rest.", "The optical frequencies at Γ are without the shift of the longitudinal modes.", "The sums over the modes are given whether or not the crystal survives to each temperature, and leave out anharmonicity, thermal expansion and the spins' part.", "An instability between the calculated wavevectors could be missed, as could a weak one to a uniform strain.", "The Debye temperature is that of a Debye spectrum with the same mean frequency, and can lie far from the usual one, which rests on the sound waves.", "The dispersion's lines are in the reciprocal axes of the conventional cell, and run from Γ up to the wave that doubles the primitive cell. A point with * is interpolated, which is least sure for the lowest branches, and can make a real mode imaginary. At ζ = 0 the longitudinal modes have their shift for that direction. Only the lowest and the highest modes are listed, and … stands for the rest.", "Wavevectors q are in the reciprocal axes of the conventional cell.", "The remaining notes are on the crystal's structure and ground state.", "The gap in r²SCAN is typically 20 to 30% too narrow, by our tests.", "r²SCAN can choose the wrong magnetic order, or give one to a crystal that really has none."], "caution": "The crystal's structure or ground state is in some doubt; see the notes after the results.", "values": {"has_imaginary_modes": false, "highest_frequency_cm-1": 1060, "optical_frequencies_at_gamma_cm-1": [65, 65, 70, 78, 79, 88, 89, 101, 101, 110, 114, 117, 119, 123, 133, 133, 141, 146, 148, 152, 157, 157, 165, 176, 177, 177, 178, 179, 180, 184, 187, 188, 188, 189, 190, 204, 208, 211, 213, 219, 224, 226, 229, 231, 235, 237, 239, 240, 241, 244, 248, 255, 263, 287, 299, 309, 315, 319, 320, 325, 337, 363, 365, 369, 371, 376, 390, 394, 404, 415, 416, 416, 420, 423, 438, 440, 443, 447, 452, 455, 457, 482, 494, 500, 501, 507, 509, 513, 517, 519, 519, 539, 542, 546, 570, 579, 594, 621, 624, 638, 644, 837, 840, 849, 865, 900, 905, 905, 907, 945, 945, 948, 949, 950, 950, 951, 956, 964, 972, 974, 978, 998, 1003, 1003, 1010, 1015, 1016, 1039, 1040], "highest_longitudinal_frequency_at_gamma_cm-1": 1058, "frequencies_at_zone_boundary_cm-1": {"q = (1/2, 0, 0)": [39, 39, 40, 40, 65, 65, 78, 78, 92, 92, 92, 92, 107, 107, 113, 113, 135, 135, 137, 137, 148, 148, 156, 156, 169, 169, 170, 170, 178, 178, 183, 183, 184, 184, 187, 187, 199, 199, 209, 209, 212, 212, 228, 228, 231, 231, 232, 232, 236, 236, 242, 242, 251, 251, 260, 260, 294, 294, 311, 311, 314, 314, 336, 336, 366, 366, 371, 371, 381, 381, 398, 398, 419, 419, 421, 421, 435, 435, 439, 439, 443, 443, 458, 458, 500, 500, 504, 504, 508, 508, 518, 518, 518, 518, 556, 556, 567, 567, 589, 589, 624, 624, 641, 641, 844, 844, 871, 871, 902, 902, 907, 907, 945, 945, 949, 949, 951, 951, 952, 952, 973, 973, 976, 976, 1003, 1003, 1013, 1013, 1028, 1028, 1041, 1041], "q = (0, 0, 1/2)": [45, 45, 72, 72, 80, 80, 96, 96, 102, 102, 105, 105, 106, 106, 119, 119, 127, 127, 128, 128, 135, 135, 154, 154, 154, 154, 171, 171, 177, 177, 177, 177, 182, 182, 191, 191, 196, 196, 210, 210, 217, 217, 224, 224, 233, 233, 236, 236, 249, 249, 256, 256, 258, 258, 272, 272, 280, 280, 291, 291, 307, 307, 313, 313, 356, 356, 364, 364, 388, 388, 401, 401, 404, 404, 417, 417, 427, 427, 442, 442, 452, 452, 481, 481, 493, 493, 507, 507, 512, 512, 516, 516, 529, 529, 531, 531, 534, 534, 590, 590, 621, 621, 622, 622, 836, 836, 842, 842, 907, 907, 910, 910, 956, 956, 957, 957, 961, 961, 964, 964, 968, 968, 992, 992, 996, 996, 1011, 1011, 1030, 1030, 1047, 1047], "q = (1/2, 0, 1/2)": [45, 45, 72, 72, 83, 83, 95, 95, 100, 100, 101, 101, 107, 107, 120, 120, 127, 127, 129, 129, 144, 144, 147, 147, 154, 154, 170, 170, 176, 176, 177, 177, 181, 181, 191, 191, 203, 203, 207, 207, 216, 216, 227, 227, 230, 230, 234, 234, 253, 253, 256, 256, 257, 257, 270, 270, 282, 282, 290, 290, 303, 303, 314, 314, 356, 356, 366, 366, 394, 394, 401, 401, 404, 404, 408, 408, 433, 433, 440, 440, 452, 452, 480, 480, 493, 493, 507, 507, 513, 513, 518, 518, 527, 527, 529, 529, 534, 534, 590, 590, 621, 621, 622, 622, 837, 837, 840, 840, 907, 907, 909, 909, 958, 958, 958, 958, 958, 958, 964, 964, 968, 968, 992, 992, 996, 996, 1011, 1011, 1029, 1029, 1048, 1048], "q = (0, 1/2, 0)": [63, 63, 75, 75, 79, 79, 85, 85, 94, 94, 96, 96, 114, 114, 118, 118, 126, 126, 130, 130, 145, 145, 146, 146, 154, 154, 159, 159, 178, 178, 183, 183, 185, 185, 191, 191, 200, 200, 208, 208, 211, 211, 212, 212, 225, 225, 230, 230, 236, 236, 248, 248, 278, 278, 289, 289, 300, 300, 306, 306, 312, 312, 319, 319, 364, 364, 373, 373, 393, 393, 393, 393, 410, 410, 424, 424, 434, 434, 442, 442, 453, 453, 465, 465, 487, 487, 496, 496, 506, 506, 518, 518, 520, 520, 529, 529, 584, 584, 588, 588, 630, 630, 632, 632, 838, 838, 850, 850, 901, 901, 903, 903, 945, 945, 949, 949, 959, 959, 962, 962, 975, 975, 982, 982, 1004, 1004, 1011, 1011, 1030, 1030, 1046, 1046], "q = (1/2, 1/2, 0)": [69, 69, 69, 69, 79, 79, 79, 79, 97, 97, 97, 97, 119, 119, 119, 119, 127, 127, 127, 127, 142, 142, 142, 142, 156, 156, 156, 156, 184, 184, 184, 184, 188, 188, 188, 188, 201, 201, 201, 201, 211, 211, 211, 211, 233, 233, 233, 233, 237, 237, 237, 237, 285, 285, 285, 285, 300, 300, 300, 300, 314, 314, 314, 314, 370, 370, 370, 370, 392, 392, 392, 392, 421, 421, 421, 421, 435, 435, 435, 435, 461, 461, 461, 461, 493, 493, 493, 493, 512, 512, 512, 512, 524, 524, 524, 524, 587, 587, 587, 587, 630, 630, 630, 630, 844, 844, 844, 844, 902, 902, 902, 902, 947, 947, 947, 947, 961, 961, 961, 961, 977, 977, 977, 977, 1010, 1010, 1010, 1010, 1035, 1035, 1035, 1035], "q = (1/2, 1/2, 1/2)": [76, 76, 76, 76, 91, 91, 91, 91, 106, 106, 106, 106, 112, 112, 112, 112, 125, 125, 125, 125, 135, 135, 135, 135, 167, 167, 167, 167, 177, 177, 177, 177, 186, 186, 186, 186, 203, 203, 203, 203, 219, 219, 219, 219, 234, 234, 234, 234, 248, 248, 248, 248, 278, 278, 278, 278, 284, 284, 284, 284, 311, 311, 311, 311, 363, 363, 363, 363, 384, 384, 384, 384, 411, 411, 411, 411, 434, 434, 434, 434, 474, 474, 474, 474, 498, 498, 498, 498, 516, 516, 516, 516, 523, 523, 523, 523, 566, 566, 566, 566, 622, 622, 622, 622, 838, 838, 838, 838, 907, 907, 907, 907, 956, 956, 956, 956, 963, 963, 963, 963, 981, 981, 981, 981, 1012, 1012, 1012, 1012, 1027, 1027, 1027, 1027], "q = (0, 1/2, 1/2)": [77, 77, 79, 79, 87, 87, 94, 94, 97, 97, 101, 101, 112, 112, 119, 119, 124, 124, 128, 128, 135, 135, 135, 135, 167, 167, 168, 168, 175, 175, 178, 178, 183, 183, 188, 188, 198, 198, 213, 213, 215, 215, 217, 217, 232, 232, 239, 239, 245, 245, 251, 251, 277, 277, 278, 278, 281, 281, 287, 287, 309, 309, 313, 313, 361, 361, 363, 363, 378, 378, 394, 394, 406, 406, 418, 418, 426, 426, 438, 438, 465, 465, 482, 482, 498, 498, 500, 500, 509, 509, 520, 520, 522, 522, 524, 524, 562, 562, 570, 570, 621, 621, 623, 623, 836, 836, 840, 840, 906, 906, 907, 907, 954, 954, 957, 957, 961, 961, 967, 967, 973, 973, 990, 990, 1009, 1009, 1016, 1016, 1022, 1022, 1030, 1030]}, "dispersion_cm-1": {"(ζ, 0, 0)": {"ζ = 0": [0, 0, 0, 65, 66, 70, 78, 79, 88, 89, 101, 101, 110, 114, 117, 119, 123, "…", 1010, 1016, 1037, 1039, 1040], "ζ = 1/4*": [20, 21, 33, 56, 57, 75, 79, 84, 84, 90, 96, 104, 106, 109, 114, "…", 1015, 1015, 1037, 1039, 1040], "ζ = 1/2": [39, 39, 40, 40, 65, 65, 78, 78, 92, 92, 92, 92, 107, 107, 113, 113, 135, 135, 137, 137, 149, 149, 156, 156, 169, 169, 170, 170, 178, 178, "…", 976, 976, 1003, 1003, 1013, 1013, 1028, 1028, 1041, 1041]}, "(0, ζ, 0)": {"ζ = 0": [0, 0, 0, 65, 65, 70, 78, 79, 88, 89, 101, 101, 110, 114, 117, 119, 123, "…", 1015, 1016, 1039, 1040, 1041], "ζ = 1/4*": [34, 41, 61, 71, 72, 81, 81, 82, 88, 92, 94, 95, 105, 115, 116, "…", 1014, 1021, 1036, 1043, 1044], "ζ = 1/2": [63, 63, 75, 75, 79, 79, 85, 85, 94, 94, 96, 96, 114, 114, 118, 118, 126, 126, 130, 130, 145, 145, 146, 146, 154, 154, 159, 159, 178, 178, "…", 982, 982, 1004, 1004, 1011, 1011, 1030, 1030, 1046, 1046]}, "(0, 0, ζ)": {"ζ = 0": [0, 0, 0, 65, 65, 70, 78, 79, 88, 89, 101, 101, 110, 114, 117, 119, 123, "…", 1015, 1016, 1039, 1040, 1058], "ζ = 1/4": [54, 61, 69, 72, 72, 75, 80, 89, 93, 94, 97, 102, 108, 112, 116, "…", 1020, 1023, 1027, 1038, 1060], "ζ = 1/2": [45, 45, 72, 72, 80, 80, 96, 96, 102, 102, 105, 105, 106, 106, 119, 119, 127, 127, 128, 128, 135, 135, 154, 154, 154, 154, 171, 171, 177, 177, "…", 992, 992, 996, 996, 1011, 1011, 1030, 1030, 1047, 1047]}}, "density_of_states": {"bin_width_cm-1": 100, "percent_of_modes": [8, 20, 16, 10, 12, 10, 3, 0, 3, 12, 6]}, "mean_frequency_cm-1": 437, "mean_frequency_by_element_cm-1": {"Gd": 131, "Si": 592, "O": 480}, "debye_temperature_of_the_mean_frequency_K": 839, "widest_gap_cm-1": 190, "branch_groups": [{"branches": 64, "range_cm-1": [0, 337], "kinetic_energy_percent": {"O": 53, "Gd": 37, "Si": 11}}, {"branches": 36, "range_cm-1": [354, 596], "kinetic_energy_percent": {"O": 81, "Si": 18}}, {"branches": 4, "range_cm-1": [620, 644], "kinetic_energy_percent": {"Si": 52, "O": 48}}, {"branches": 4, "range_cm-1": [834, 876], "kinetic_energy_percent": {"O": 87, "Si": 13}}, {"branches": 4, "range_cm-1": [900, 911], "kinetic_energy_percent": {"O": 83, "Si": 17}}, {"branches": 20, "range_cm-1": [944, 1060], "kinetic_energy_percent": {"O": 63, "Si": 37}}], "zero_point_energy_meV_per_atom": 81.3, "vibrational_free_energy_meV_per_atom": {"50 K": 81, "100 K": 80, "200 K": 71, "298 K": 55, "600 K": -25, "1000 K": -185}, "vibrational_entropy_J_per_K_mol_atoms": {"50 K": 1.3, "100 K": 4.8, "200 K": 12.1, "298 K": 18.3, "600 K": 32.2, "1000 K": 44.0}, "isochoric_heat_capacity_J_per_K_mol_atoms": {"50 K": 2.9, "100 K": 7.5, "200 K": 13.7, "298 K": 17.3, "600 K": 22.1, "1000 K": 23.8}, "isochoric_specific_heat_at_298_K_J_per_g_K": 0.394, "mean_on_site_force_constant_N_per_m": {"Gd": 210, "Si": 743, "O": 295}, "rms_displacement_along_one_axis_at_298_K_Å": {"Gd": 0.07, "Si": 0.065, "O": 0.087}, "rms_displacement_along_one_axis_at_0_K_Å": {"Gd": 0.032, "Si": 0.04, "O": 0.057}, "rms_displacement_by_axis_at_298_K_Å": {"Gd": {"a": 0.067, "b": 0.065, "c": 0.076}, "Si": {"a": 0.065, "b": 0.067, "c": 0.063}, "O": {"a": 0.088, "b": 0.086, "c": 0.087}}}, "structure": {"cell": {"a": 13.864, "b": 8.29, "c": 5.066}, "sites": [["Gd", "8d", 0.1255, 0.0082, 0.1617], ["Si", "4c", 0.18, 0.25, 0.6233], ["Si", "4c", 0.461, 0.25, 0.1237], ["O", "4c", 0.0796, 0.25, 0.442], ["O", "4c", 0.1546, 0.25, 0.9328], ["O", "4c", 0.4011, 0.25, 0.8503], ["O", "8d", 0.0471, 0.584, 0.7891], ["O", "8d", 0.2317, 0.0883, 0.5162]], "relaxed_in": "r²SCAN", "starting_structure": "a measured one from the Crystallography Open Database"}, "ground_state": {"method": "r²SCAN", "program": "dft", "energy_above_hull_meV_per_atom": 0, "magnetic_order": "antiferromagnetic", "kind_of_order_is_decided_in_this_method": false}, "notes_on_the_results": {"notes": ["The zone's boundary is listed only where a wave doubles the cell. The softest mode there has 68% of its kinetic energy on Gd, 21% on O and 11% on Si, and moves the atoms mostly along c.", "The forces are those of its calculated antiferromagnetic order at 0 K.", "The remaining notes are on the crystal's structure and ground state.", "The crystal's relaxation began in space group Pna2_1 with 44 atoms in the primitive cell, and ended within 0.03 Å of the higher symmetry of space group Pnma.", "The magnetic order is undecided, since the lowest states are too close to rank with confidence."]}, "run_times": {"this_property": ["r²SCAN single point, 239 runs (spin-polarised): from 46 s (44 atoms, 32 k-points) to 14 min (176 atoms, 8 k-points) on 16 vCPUs, summing to 12 h.", "PBEsol single point, 2 runs (44 atoms, spin-polarised): 55 s (24 k-points) and 1.9 min (72 k-points) on 4 vCPUs.", "PBEsol relaxation (44 atoms, 24 k-points, spin-polarised, 8 steps): 3.1 min on 16 vCPUs (AMD EPYC).", "PBEsol single point with band energies (44 atoms, 72 k-points, bands at 78 k-points, spin-polarised): 2.2 min on 16 vCPUs (AMD EPYC).", "PBEsol single point with band energies (44 atoms, 72 k-points, bands at 32 k-points, spin-polarised): 5 s on one H100 GPU.", "PBEsol DFPT permittivity and Born charges with their ground state (44 atoms, 24 k-points, spin-polarised): 9.9 min on 16 vCPUs (AMD EPYC).", "phonopy, phonon spectrum and thermal properties from given force constants (44 atoms): 12 s on 4 vCPUs (AMD EPYC).", "phonopy, phonon density of states from given force constants (44 atoms): 5 s on 4 vCPUs (AMD EPYC).", "phonopy, phonon dispersion from given force constants (44 atoms): 3 s on 4 vCPUs (AMD EPYC).", "Together these used 194 vCPU-hours and 5 s of an H100."]}}